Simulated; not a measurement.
{"material": "amorphous SiO₂/largely crystalline HfO₂ with an oxide layer of 50% Al and 50% Sc", "family": "dipole layers between amorphous silica and largely crystalline hafnia", "design": {"dopant": "Sc", "codopant": "Al", "share": 50}, "added_cations_1e14_per_cm2": {"Al": 3.63, "Sc": 3.63}, "method": "Learned potentials made this structure. NEP89 quenched the two films, and PET-MAD relaxed them, and then, with every mass set to 25 u, melted the middle of the stack at 5000 K, held it at 3200 K for 4.5 ps, cooled it to 1400 K in 9 ps and then to 100 K, and relaxed it. r²SCAN at 500 eV (PAW, Γ point, dipole correction) then relaxed it for up to 12 steps, towards 0.12 eV/Å. Atoms tagged 0 stayed where the potentials put them, and those tagged 2 moved as one body. The undoped stacks' and crystalline oxides' values were calculated beforehand in the DFT code, with the same PAW files. A threshold shift is the vacuum step of a blank, which is the same stack with a layer of HfO₂, less this stack's.", "check_against_measurements": "This method missed its check: for six elements, differences between mean shifts were 0.32 V off, where 0.25 was allowed and predicting no change gives 0.44. That supports a large change's direction, and not its size. The other quantities are unchecked. Measured with Al alone, in other stacks: +40 mV for each 10¹⁴/cm² (Suarez-Segovia et al., IEEE Electron Device Letters), and +0.12 V for 0.56 nm of its oxide (Zheng et al., IEEE Transactions on Electron Devices, 2022). Measured with Sc alone, in other stacks: −0.05 V for a whole film of its oxide, with fixed charge taken out (Adachi et al., ECS Transactions 11(4), 157, 2007).", "limits": "There is no silicon channel, gate metal or fixed charge, and the layer was put at the interface by hand. The potentials have no explicit long-range electrostatics. PET-MAD's energies favour large dipoles more than r²SCAN's do, so it probably exaggerates differences between layers. The slab's free faces can set its gap. The melt's height is fixed by an assumed volume for each oxide, which the added thickness mostly repeats.", "note": "This is one small glass. Its step scatters from glass to glass by 0.6 to 1.2 V, depending on the layer, so only the mean of many is a prediction. A state's shares are as the DFT code divides it among the atoms, and another division would give other shares.", "zero_of_the_shifts": "The blank only adds HfO₂ to HfO₂, which should shift nothing, yet its vacuum step lies 0.26 ± 0.05 V from that of the stack with no layer, for an unknown cause. So the zero of these shifts is unsure by about that much, and those from the blank were mostly more negative than the measured ones. This layer's mean shift is negative from the blank and positive from the stack with no layer, so the calculation doesn't show which way it moves a threshold.", "threshold_shift_of_all_cells_V": {"mean": -0.108, "standard_error": 0.071, "cells": 127, "mean_from_the_stack_with_no_layer": 0.156}, "r2SCAN": {"vacuum_step_hafnia_less_silica_eV": -1.924, "slab_gap_eV": 4.138, "highest_filled_state_shares": {"O": 0.95, "Si": 0.03, "Hf": 0.0, "Sc": 0.01, "Al": 0.0}, "lowest_empty_state_shares": {"O": 0.4, "Si": 0.0, "Hf": 0.6, "Sc": 0.0, "Al": 0.0}, "threshold_shift_V": 1.151, "largest_force_left_eV_per_angstrom": 0.058, "dopants": {"Al": {"effective_coordination_number": 3.91, "oxygen_bond_angstrom": 1.771, "share_of_its_oxygens_on_Si": 0.77, "share_of_its_oxygens_on_Hf": 0.31}, "Sc": {"effective_coordination_number": 4.0, "oxygen_bond_angstrom": 2.03, "share_of_its_oxygens_on_Si": 0.47, "share_of_its_oxygens_on_Hf": 0.47}}, "Si_O_Si_bridges": 39, "oxygens_on_one_Si": 19, "O_O_bonds": 0}, "structure_from_the_learned_potentials": {"cell_angstrom": [10.5, 10.5, 29.0], "elements": "O O O O O O Si O O O O Si O Si O O O O O O Si Si O O O Si O O Si Si O O Si O O O Si Si O O O Si O Si O Si O O O O O Si Si Si O O Si Si O Si O Si O Si O O O Si O O O Si O O O Hf O O O Hf Hf Hf O O O Hf Hf O O O O O O O O O O O Hf O O Hf O Hf O Hf O O Hf Hf O O Hf O O Hf Hf Hf O O O O O Hf Hf Hf O O O O O O Hf O O O Hf Hf O O Hf Hf O O O O O Sc Al O O Sc O Al O Al Sc O Al O O Sc O O", "tags": "10001101011011010100010001101011110100110100101110011000110110110010001012112222121121221212222111111221211221212112211222212111121221121112221211111111111111111111", "positions_angstrom": [[0.996, 8.938, 12.853], [0.661, 9.747, 8.374], [6.392, 0.08, 6.109], [7.056, 6.276, 7.999], [0.702, 2.976, 12.406], [6.633, 4.456, 9.961], [3.548, 4.322, 8.621], [0.94, 7.631, 15.714], [1.014, 5.761, 5.751], [6.486, 7.944, 13.896], [10.108, 8.293, 17.703], [2.032, 4.522, 6.05], [2.729, 7.009, 11.829], [6.909, 9.839, 10.085], [0.21, 8.219, 6.256], [8.862, 2.214, 9.666], [8.786, 9.761, 7.099], [3.537, 5.503, 9.704], [6.623, 9.384, 8.523], [3.448, 2.837, 9.268], [7.683, 5.137, 8.93], [6.896, 9.186, 12.942], [4.848, 4.446, 7.652], [6.923, 8.059, 6.174], [3.56, 4.6, 5.398], [10.334, 6.131, 9.776], [5.076, 5.683, 11.763], [0.083, 6.417, 8.163], [1.549, 10.186, 9.63], [8.781, 2.547, 8.123], [8.505, 10.245, 10.151], [2.756, 4.434, 11.955], [2.353, 7.898, 16.407], [8.313, 9.754, 13.452], [0.452, 0.403, 5.996], [9.134, 4.062, 14.192], [10.4, 6.648, 6.552], [6.131, 1.59, 6.677], [0.627, 4.867, 10.459], [7.146, 5.502, 15.244], [1.228, 3.154, 5.601], [7.472, 4.354, 14.154], [7.602, 1.926, 7.236], [0.953, 1.858, 6.562], [0.248, 7.378, 10.725], [5.069, 4.354, 6.045], [8.751, 5.879, 9.914], [6.812, 8.784, 11.346], [5.4, 3.034, 11.821], [2.431, 1.623, 7.172], [10.278, 2.245, 7.616], [1.135, 4.474, 11.989], [9.309, 1.037, 10.66], [3.51, 1.493, 8.364], [5.62, 2.829, 5.725], [5.017, 1.381, 7.83], [9.857, 8.191, 16.04], [6.108, 4.437, 11.518], [8.871, 6.285, 6.066], [3.537, 5.703, 11.322], [0.498, 0.621, 10.614], [7.275, 6.494, 6.407], [7.294, 4.748, 12.589], [1.456, 8.006, 11.62], [2.263, 4.556, 7.662], [8.531, 4.134, 7.992], [5.868, 0.51, 10.432], [10.399, 9.663, 6.929], [6.222, 5.468, 5.652], [3.064, 0.186, 9.173], [2.117, 9.074, 10.593], [7.186, 9.444, 6.988], [0.715, 6.454, 19.809], [4.076, 10.089, 23.589], [4.05, 6.626, 19.877], [9.317, 7.54, 19.442], [9.312, 2.442, 21.588], [7.572, 7.649, 23.544], [7.578, 10.091, 23.592], [5.823, 3.69, 23.172], [6.048, 2.498, 19.493], [7.575, 1.031, 22.067], [9.215, 0.652, 18.102], [7.532, 1.158, 20.017], [4.074, 2.396, 23.539], [0.513, 10.255, 18.196], [4.078, 6.276, 22.066], [9.325, 10.412, 21.778], [9.305, 6.985, 14.941], [4.073, 4.839, 23.597], [9.221, 5.861, 18.157], [2.318, 2.436, 21.587], [0.578, 4.836, 23.602], [9.32, 7.69, 21.586], [5.827, 10.413, 21.775], [0.187, 3.438, 18.78], [2.531, 4.238, 18.613], [7.835, 3.738, 19.86], [2.118, 2.484, 19.419], [7.498, 6.49, 19.962], [4.422, 0.668, 15.99], [5.828, 8.941, 23.164], [5.821, 2.439, 21.584], [5.942, 2.28, 16.156], [7.573, 4.841, 23.601], [9.175, 2.253, 19.463], [10.099, 9.786, 15.779], [0.568, 2.394, 23.542], [9.322, 3.691, 23.176], [5.788, 7.835, 19.335], [5.827, 5.16, 21.782], [4.047, 1.568, 19.724], [7.575, 6.279, 22.072], [3.504, 8.274, 15.386], [5.918, 6.452, 17.847], [2.329, 8.938, 23.165], [0.579, 6.273, 22.069], [7.424, 10.047, 17.514], [5.895, 1.084, 17.989], [2.334, 7.685, 21.58], [7.568, 2.398, 23.545], [4.082, 7.647, 23.537], [9.327, 5.164, 21.79], [2.41, 7.868, 19.489], [4.075, 1.027, 22.064], [0.739, 5.188, 17.981], [0.676, 9.063, 19.752], [7.736, 8.845, 19.181], [0.507, 1.225, 19.95], [0.584, 7.644, 23.536], [7.569, 0.679, 15.823], [2.327, 5.158, 21.779], [9.326, 8.942, 23.17], [3.973, 9.19, 19.581], [2.535, 6.674, 17.559], [0.576, 10.085, 23.595], [7.338, 5.036, 18.367], [4.073, 0.08, 18.034], [5.428, 4.319, 19.177], [2.323, 10.41, 21.776], [0.574, 1.026, 22.069], [2.324, 3.69, 23.172], [5.697, 10.326, 13.204], [5.828, 7.688, 21.58], [2.153, 1.074, 17.98], [3.098, 0.551, 13.094], [10.252, 1.267, 14.221], [1.145, 0.398, 12.875], [9.732, 2.627, 13.256], [8.917, 1.63, 12.077], [2.297, 9.129, 17.549], [4.214, 5.149, 17.868], [8.014, 8.404, 16.323], [8.94, 0.195, 14.781], [5.593, 9.136, 17.705], [10.324, 5.504, 14.624], [4.85, 1.209, 11.904], [7.265, 3.154, 17.522], [7.484, 7.212, 15.092], [6.724, 2.983, 14.478], [0.613, 5.538, 13.086], [4.148, 9.937, 14.472], [0.546, 4.934, 16.092], [4.671, 3.684, 16.612]]}, "structure_after_r2SCAN": {"cell_angstrom": [10.5, 10.5, 29.0], "elements": "O O O O O O Si O O O O Si O Si O O O O O O Si Si O O O Si O O Si Si O O Si O O O Si Si O O O Si O Si O Si O O O O O Si Si Si O O Si Si O Si O Si O Si O O O Si O O O Si O O O Hf O O O Hf Hf Hf O O O Hf Hf O O O O O O O O O O O Hf O O Hf O Hf O Hf O O Hf Hf O O Hf O O Hf Hf Hf O O O O O Hf Hf Hf O O O O O O Hf O O O Hf Hf O O Hf Hf O O O O O Sc Al O O Sc O Al O Al Sc O Al O O Sc O O", "tags": "10001101011011010100010001101011110100110100101110011000110110110010001012112222121121221212222111111221211221212112211222212111121221121112221211111111111111111111", "positions_angstrom": [[1.205, 8.794, 12.798], [0.661, 9.747, 8.374], [6.392, 0.08, 6.109], [7.056, 6.276, 7.999], [0.808, 2.589, 12.287], [6.618, 4.406, 9.897], [3.548, 4.322, 8.621], [0.948, 6.693, 15.316], [1.014, 5.761, 5.751], [6.561, 7.394, 13.689], [10.211, 7.353, 17.358], [2.032, 4.522, 6.05], [2.855, 6.899, 11.886], [7.021, 9.65, 10.082], [0.21, 8.219, 6.256], [8.88, 2.05, 9.639], [8.786, 9.761, 7.099], [3.555, 5.507, 9.701], [6.623, 9.384, 8.523], [3.448, 2.837, 9.268], [7.683, 5.137, 8.93], [7.064, 8.675, 12.814], [4.848, 4.446, 7.652], [6.923, 8.059, 6.174], [3.56, 4.6, 5.398], [10.365, 5.96, 9.738], [5.098, 5.499, 11.795], [0.083, 6.417, 8.163], [1.605, 10.09, 9.595], [8.781, 2.547, 8.123], [8.63, 10.002, 10.091], [2.739, 4.262, 11.82], [2.408, 6.958, 15.984], [8.541, 9.118, 13.247], [0.452, 0.403, 5.996], [9.129, 3.485, 14.087], [10.4, 6.648, 6.552], [6.131, 1.59, 6.677], [0.589, 4.569, 10.276], [7.09, 4.792, 15.118], [1.228, 3.154, 5.601], [7.481, 3.715, 13.96], [7.602, 1.926, 7.236], [0.953, 1.858, 6.562], [0.379, 7.106, 10.76], [5.069, 4.354, 6.045], [8.77, 5.824, 9.927], [6.9, 8.442, 11.191], [5.313, 2.884, 11.639], [2.431, 1.623, 7.172], [10.278, 2.245, 7.616], [1.128, 4.12, 11.782], [9.355, 0.838, 10.594], [3.51, 1.493, 8.364], [5.62, 2.829, 5.725], [5.017, 1.381, 7.83], [9.882, 7.424, 15.732], [6.092, 4.252, 11.432], [8.871, 6.285, 6.066], [3.569, 5.556, 11.326], [0.562, 0.464, 10.611], [7.275, 6.494, 6.407], [7.321, 4.371, 12.491], [1.572, 7.842, 11.552], [2.263, 4.556, 7.662], [8.531, 4.134, 7.992], [6.095, 0.352, 10.588], [10.399, 9.663, 6.929], [6.222, 5.468, 5.652], [3.064, 0.186, 9.173], [2.162, 8.878, 10.448], [7.186, 9.444, 6.988], [0.811, 5.434, 19.414], [4.183, 9.036, 23.182], [4.142, 5.605, 19.475], [9.405, 6.544, 19.051], [9.419, 1.39, 21.181], [7.679, 6.596, 23.137], [7.685, 9.039, 23.185], [5.93, 2.637, 22.765], [6.149, 1.57, 19.119], [7.682, -0.021, 21.66], [9.383, -0.272, 17.753], [7.627, 0.131, 19.549], [4.181, 1.344, 23.132], [0.655, 9.287, 17.835], [4.185, 5.224, 21.659], [9.432, 9.36, 21.371], [9.249, 6.254, 14.693], [4.18, 3.787, 23.19], [9.324, 4.888, 17.746], [2.425, 1.383, 21.18], [0.685, 3.783, 23.195], [9.427, 6.637, 21.179], [5.934, 9.361, 21.368], [0.314, 2.423, 18.369], [2.642, 3.265, 18.249], [7.942, 2.732, 19.386], [2.24, 1.494, 19.026], [7.598, 5.474, 19.556], [4.502, -0.312, 15.664], [5.935, 7.889, 22.757], [5.928, 1.387, 21.177], [6.048, 1.348, 15.736], [7.68, 3.788, 23.194], [9.318, 1.284, 19.093], [10.304, 8.999, 15.536], [0.675, 1.341, 23.135], [9.429, 2.638, 22.769], [5.887, 6.864, 18.96], [5.934, 4.108, 21.375], [4.149, 0.566, 19.354], [7.682, 5.227, 21.665], [3.542, 7.396, 14.972], [5.982, 5.537, 17.457], [2.436, 7.886, 22.758], [0.686, 5.221, 21.662], [7.526, 9.281, 17.332], [5.952, 0.221, 17.595], [2.441, 6.633, 21.173], [7.675, 1.345, 23.138], [4.189, 6.594, 23.13], [9.434, 4.111, 21.383], [2.511, 6.864, 19.087], [4.182, -0.025, 21.657], [0.844, 4.195, 17.614], [0.807, 8.063, 19.389], [7.85, 7.869, 18.853], [0.647, 0.226, 19.571], [0.691, 6.592, 23.129], [7.753, -0.092, 15.594], [2.434, 4.105, 21.372], [9.433, 7.89, 22.763], [4.05, 8.183, 19.203], [2.613, 5.714, 17.121], [0.683, 9.032, 23.188], [7.416, 4.098, 17.883], [4.178, -0.887, 17.655], [5.549, 3.371, 18.749], [2.43, 9.357, 21.369], [0.681, -0.027, 21.662], [2.431, 2.637, 22.765], [5.938, 9.835, 13.218], [5.935, 6.636, 21.173], [2.269, 0.111, 17.586], [3.414, 0.182, 12.939], [10.428, 0.74, 14.088], [1.458, 0.235, 12.717], [9.865, 2.149, 13.204], [8.902, 1.324, 12.039], [2.378, 8.148, 17.162], [4.288, 4.189, 17.455], [8.108, 7.711, 16.066], [9.192, -0.473, 14.58], [5.736, 8.245, 17.413], [10.437, 4.938, 14.46], [5.246, 1.035, 12.15], [7.35, 2.282, 17.004], [7.454, 6.514, 14.886], [6.713, 2.282, 14.06], [0.509, 5.11, 12.866], [4.231, 9.102, 14.06], [0.702, 4.019, 15.719], [4.738, 2.714, 16.223]]}, "run_times": ["melt and quench of 2 cells with the learned potential PET-MAD, 64 runs (164 atoms): 2,060 to 5,225 s each on 4 vCPUs (AMD EPYC, Intel Xeon).", "r²SCAN relaxation, 128 runs (164 atoms): 98 to 963 s each on 16 vCPUs (AMD EPYC, Intel Xeon).", "HSE06 single point, 4 runs (164 atoms): 377 to 1,376 s each on 16 vCPUs (AMD EPYC, Intel Xeon)."]}